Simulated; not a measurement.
{"formula": "V4SnC2S", "space_group": "P-6m2", "property": "altermagnetism and spin splitting", "method": {"name": "r²SCAN", "program": "dft", "known_error": "Its classing of a given order agreed with a second analysis for all 137 antiferromagnets in our tests, so it is as sure as the calculated order and structure."}, "notes": ["The values leave out spin–orbit coupling.", "The remaining notes are on the crystal's structure and ground state.", "r²SCAN can give a metal moments that are too large, or that the real one lacks, and can choose the wrong order."], "structure": {"cell": {"a": 3.111, "c": 11.827}, "sites": [["V", "2g", 0, 0, 0.3622], ["V", "2h", "1/3", "2/3", 0.1924], ["Sn", "1a", 0, 0, 0], ["C", "2i", "2/3", "1/3", 0.2727], ["S", "1d", "1/3", "2/3", 0.5]], "relaxed_in": "r²SCAN", "starting_structure": "a calculated one from the Open Quantum Materials Database"}, "values": {"is_altermagnet": false, "largest_spin_moment_within_a_sphere_μB": 0.65}, "ground_state": {"method": "r²SCAN", "program": "dft", "energy_above_hull_meV_per_atom": 83, "magnetic_order": "antiferromagnetic"}, "notes_on_the_results": {"notes": ["In the calculated order, spins are parallel out to 7.05 Å, and opposed in all of the V2–V2 pairs at 7.28 Å and in none at 7.71 Å. That leaves out the V atoms with smaller moments. An element's sites are numbered as they come in the structure. The real crystal's pattern can be another.", "It isn't an altermagnet, since a translation takes one spin's atoms to the other's, which makes the two spins' bands the same at every k-point. None of the orders that were searched is one."]}}